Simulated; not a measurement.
{"formula": "Ni9AlB8", "space_group": "Cmcm", "property": "surface energy and work function", "of": {"face": "(1 1 0)", "termination": "B, with Ni3B2 at 0.25 Å beneath it as cut"}, "method": {"name": "r²SCAN on a slab", "program": "dft", "known_error": "In our r²SCAN tests, work functions were 0.2 eV too low on average and up to 0.7 (37 faces of 16 crystals), and five elements' mean surface energies within 21% of measurement; compounds' are untested."}, "notes": ["The slab has no spin, so any moment that Ni would take up at the face is left out.", "The surface stress is rough: in our test on one face of a metal, it went from 0.8 to 1.9 N/m with the mesh and the thickness.", "The cut breaks 38.5 Ni–B (2.08 to 2.27 Å), 35.0 Ni–Ni (2.54 to 2.73 Å), 7.0 B–B (1.73 to 1.77 Å) and 3.5 Ni–Al (2.75 Å) bonds per nm², for the two new faces together.", "The slab is bare and stoichiometric. A learned potential (PET-OMat) chose its cut and starting positions, from which r²SCAN relaxed it. A reconstruction may have been missed, and no other thickness was tried."], "structure": {"cell": {"a": 7.082, "b": 8.021, "c": 10.686}, "sites": [["Ni", "4a", 0, 0, 0], ["Ni", "8f", 0, 0.2902, 0.0802], ["Ni", "8g", 0.2222, 0.8284, 0.25], ["Ni", "16h", 0.1916, 0.4302, 0.6148], ["Al", "4c", 0, 0.0887, 0.25], ["B", "4c", 0, 0.4309, 0.25], ["B", "4c", 0, 0.647, 0.25], ["B", "8f", 0, 0.2192, 0.6199], ["B", "16h", 0.2123, 0.1701, 0.5514]], "relaxed_in": "r²SCAN", "starting_structure": "a calculated one from the Materials Project", "slab": {"atoms": 72, "thickness_A": 10.6, "surface_cell": {"a": 5.35, "b": 10.69, "gamma": 90.0}}}, "values": {"surface_energy_J_per_m2": 2.13, "work_function_eV": 5.2, "tensile_surface_stress_averaged_over_directions_N_per_m": 4.3, "outer_atoms_move_out_from_slab_middle_A": {"B": -0.23}}, "ground_state": {"method": "r²SCAN", "program": "dft", "energy_above_hull_meV_per_atom": 21, "magnetic_order": "none"}, "run_times": {"this_property": ["The learned potential PET-OMat, first guess at the structure, which DFT may not use (36 atoms): 8 s on 4 vCPUs (Intel Xeon).", "The learned potential PET-OMat, screening and relaxations of candidate slabs, 5 runs: from 73 s (at most 112 atoms, 1 face) to 3.5 min (at most 112 atoms, 7 faces) on 16 vCPUs (AMD EPYC), summing to 11 min.", "r²SCAN relaxation in a fixed cell, 5 runs (cell with vacuum): from 67 s (36 atoms, 49 k-points, 6 steps) to 12 min (108 atoms, 28 k-points, 7 steps) on 16 vCPUs (Intel Xeon), summing to 26 min.", "r²SCAN single point, 9 runs: from 77 s (36 atoms, 847 k-points) to 12 min (108 atoms, 55 k-points, cell with vacuum) on 16 vCPUs (Intel Xeon), summing to 41 min.", "Together these used 21 vCPU-hours.", "These runs were for 5 cuts of its faces together."]}}